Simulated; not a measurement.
{"material": "amorphous SiO₂/largely crystalline HfO₂ with an oxide layer of Sm, at 10.9×10¹⁴ cations/cm²", "family": "thinner and thicker dipole layers between amorphous silica and largely crystalline hafnia", "design": {"dopant": "Sm", "codopant": null, "share": 50, "cations": 12}, "added_cations_1e14_per_cm2": {"Sm": 10.88}, "method": "Learned potentials made this structure. NEP89 quenched the two films, and PET-MAD relaxed them, and then, with every mass set to 25 u, melted the middle of the stack at 5000 K, held it at 3200 K for 4.5 ps, cooled it to 1400 K in 9 ps and then to 100 K, and relaxed it. r²SCAN in our DFT code at 500 eV (PAW, Γ point, dipole correction) then relaxed it for up to 12 steps, towards 0.12 eV/Å. Atoms tagged 0 stayed where the potentials put them, and those tagged 2 moved as one body. The undoped stacks' and crystalline oxides' values were calculated beforehand in our DFT code, with the same PAW files. A threshold shift is the vacuum step of a blank, which is the same stack with a layer of HfO₂, less this stack's. The learned potential is poor for open 4f shells, so it melted Y in place of Sm, and only the DFT relaxation tells the two apart. There Sm is trivalent, with its 4f electrons held in the core, so their levels are left out of the gap. The blank's layer has as many cations as this one. What HSE06 adds to the blank is taken from a blank with eight. No cell was tested for whether bonds still join the silica to the hafnia.", "check_against_measurements": "At this dose the method failed its check. With La, Al and Y, mean shifts from the blank were 0.37 V off, where predicting no shift gives 0.29, though the three came out in the measured order. From the stack with no layer, which wasn't the check's zero, they were 0.20 V off. The measured values were interpolated or scaled from other doses, and the other elements and quantities are unchecked at this one. No measured shift was compared for Sm.", "limits": "There is no silicon channel, gate metal or fixed charge, and the layer was put at the interface by hand. The potentials have no explicit long-range electrostatics. PET-MAD's energies favour large dipoles more than r²SCAN's do, so it probably exaggerates differences between layers. The slab's free faces can set its gap. The melt's height is fixed by an assumed volume for each oxide, which the added thickness mostly repeats.", "note": "This is one small glass. Its step scatters from glass to glass by 0.6 to 1.2 V, depending on the layer, so only the mean of many is a prediction. A state's shares are as our DFT code divides it among the atoms, and another division would give other shares.", "caution": "Some of these results are doubtful; see the notes after them.", "zero_of_the_shifts": "The blank only adds HfO₂ to HfO₂, which should shift nothing, yet its vacuum step lies 0.41 ± 0.05 V from that of the stack with no layer, for an unknown cause. So the zero of these shifts is unsure by about that much, and those from the blank were mostly more negative than the measured ones.", "threshold_shift_of_all_cells_V": {"mean": -0.687, "standard_error": 0.083, "cells": 125, "mean_from_the_stack_with_no_layer": -0.275}, "r2SCAN": {"vacuum_step_hafnia_less_silica_eV": -1.532, "slab_gap_eV": 3.994, "highest_filled_state_shares": {"Si": 0.04, "O": 0.95, "Hf": 0.0, "Sm": 0.01}, "lowest_empty_state_shares": {"Si": 0.0, "O": 0.39, "Hf": 0.61, "Sm": 0.0}, "threshold_shift_V": 0.487, "largest_force_left_eV_per_angstrom": 0.174, "dopants": {"Sm": {"effective_coordination_number": 5.7, "oxygen_bond_angstrom": 2.342, "share_of_its_oxygens_on_Si": 0.46, "share_of_its_oxygens_on_Hf": 0.54}}, "Si_O_Si_bridges": 39, "oxygens_on_one_Si": 18, "O_O_bonds": 0}, "structure_from_the_learned_potentials": {"cell_angstrom": [10.5, 10.5, 31.0], "elements": "Si O O Si Si Si Si O O Si Si O Si O O O O O O Si O O Si O O O O Si O Si O Si O O O O O O Si O O O Si O Si O Si Si O Si O Si Si O O Si O O O O O O O Si O Si O O O O O O O O O Hf Hf Hf O O O Hf O Hf O Hf O Hf Hf Hf O O O Hf O O Hf Hf O O Hf Hf O O O Hf O O Hf O O Hf O O O O O Hf Hf O O Hf O O Hf O O Hf Hf O O O O O O O O O O O Hf O O O Sm O Sm Sm Sm O Sm O O Sm Sm O O O O O O Sm O O Sm Sm O O O O Sm O Sm O", "tags": "000110000011010101110110011001011111011101001111100011011110010010101010121212222212222122112112112121211122111211212122112212222111211211211122111111111111111111111111111111", "positions_angstrom": [[0.76, 0.581, 6.01], [4.452, 4.374, 8.176], [8.65, 3.185, 6.9], [5.779, 2.764, 18.119], [0.249, 5.582, 9.646], [4.683, 7.5, 6.71], [5.706, 1.906, 6.103], [0.191, 9.733, 6.717], [2.17, 0.05, 5.358], [8.631, 1.666, 6.31], [7.013, 7.324, 10.932], [5.719, 8.256, 11.318], [9.533, 9.768, 7.86], [8.667, 0.427, 16.835], [4.379, 6.017, 6.097], [1.087, 5.008, 10.943], [1.183, 1.844, 6.936], [1.042, 1.145, 12.524], [6.701, 1.992, 14.117], [7.304, 0.558, 13.55], [5.341, 3.475, 5.838], [5.54, 10.276, 9.691], [5.818, 3.042, 14.981], [3.704, 10.429, 7.613], [3.813, 7.754, 8.066], [3.944, 10.145, 11.826], [9.918, 6.902, 10.041], [9.352, 4.511, 7.503], [2.787, 3.875, 6.2], [2.672, 5.317, 11.248], [4.206, 8.718, 5.72], [1.051, 6.422, 15.77], [9.978, 9.672, 9.46], [4.494, 3.577, 14.244], [0.526, 7.922, 15.314], [8.913, 0.856, 13.369], [7.197, 1.58, 5.56], [8.25, 8.365, 11.17], [3.588, 3.406, 9.228], [6.84, 6.047, 11.914], [8.646, 0.603, 7.553], [3.62, 4.099, 10.685], [1.56, 3.396, 7.147], [2.054, 3.38, 8.692], [2.608, 7.402, 9.136], [0.348, 10.384, 14.808], [9.788, 8.446, 10.625], [1.464, 9.328, 15.38], [2.032, 8.815, 9.522], [7.62, 7.162, 7.858], [9.89, 1.242, 5.317], [4.726, 0.668, 8.643], [5.405, 9.855, 11.298], [6.768, 4.376, 15.093], [8.622, 8.436, 7.856], [0.0, 1.147, 13.706], [7.068, 6.87, 9.36], [3.914, 1.826, 9.496], [5.494, 6.991, 14.872], [9.582, 4.357, 9.099], [0.354, 4.46, 6.868], [0.283, 8.796, 11.816], [4.675, 0.869, 5.383], [4.265, 4.461, 6.552], [7.12, 9.986, 14.752], [3.661, 10.243, 5.988], [1.458, 6.248, 8.675], [8.454, 5.859, 7.274], [3.194, 6.666, 10.512], [5.608, 1.663, 7.72], [5.536, 2.319, 16.45], [6.298, 7.531, 6.972], [2.37, 4.683, 21.762], [6.502, 1.548, 25.68], [4.553, 9.523, 16.916], [5.064, 1.547, 24.155], [6.358, 10.12, 21.221], [10.32, 5.042, 24.15], [6.177, 10.296, 23.868], [8.947, 5.041, 25.619], [3.651, 6.802, 23.675], [10.314, 1.546, 24.152], [1.104, 4.29, 19.3], [5.062, 8.548, 24.16], [3.649, 10.3, 23.672], [7.65, 10.295, 25.253], [8.909, 3.287, 23.667], [3.415, 6.358, 21.369], [7.652, 6.794, 25.253], [7.653, 3.292, 25.251], [9.212, 10.198, 19.638], [2.438, 2.129, 21.123], [3.691, 8.552, 25.632], [8.185, 8.413, 18.917], [9.756, 8.557, 17.704], [8.902, 6.797, 23.668], [3.01, 0.155, 21.428], [9.618, 10.353, 21.574], [1.25, 8.547, 25.68], [10.177, 5.032, 21.998], [2.4, 6.797, 25.257], [8.075, 3.118, 21.593], [6.186, 3.295, 23.859], [10.215, 1.791, 22.031], [1.824, 9.648, 16.928], [4.15, 3.273, 21.345], [0.936, 3.294, 23.86], [6.508, 5.043, 25.68], [0.84, 3.531, 21.09], [4.842, 1.354, 21.941], [4.002, 4.814, 19.863], [2.402, 3.294, 25.254], [0.679, 1.132, 18.496], [2.523, 7.478, 19.958], [0.929, 6.796, 23.867], [4.387, 2.33, 18.82], [0.927, 10.298, 23.866], [8.998, 6.804, 21.604], [2.398, 10.298, 25.256], [8.943, 8.547, 25.623], [0.458, 5.233, 14.853], [4.042, 7.927, 15.778], [3.693, 1.547, 25.629], [3.658, 3.293, 23.671], [6.121, 5.318, 20.085], [6.178, 6.798, 23.869], [1.256, 5.044, 25.68], [10.314, 8.547, 24.152], [5.069, 5.044, 24.156], [1.121, 10.13, 21.086], [4.594, 9.211, 21.631], [10.146, 8.451, 22.152], [8.899, 10.297, 23.666], [4.962, 5.037, 22.116], [9.753, 7.165, 19.81], [6.503, 8.546, 25.683], [6.225, 3.299, 20.716], [3.151, 10.283, 19.455], [1.25, 1.55, 25.681], [7.713, 1.081, 21.582], [9.267, 1.638, 18.297], [6.36, 9.696, 19.267], [3.696, 5.046, 25.625], [8.943, 1.541, 25.626], [9.686, 5.242, 18.422], [7.24, 8.402, 17.058], [9.095, 4.045, 15.265], [2.788, 5.058, 17.981], [2.191, 3.827, 14.506], [7.04, 1.798, 18.41], [8.982, 9.04, 15.769], [5.173, 7.01, 20.496], [9.229, 3.197, 19.996], [2.654, 1.304, 17.76], [0.919, 9.131, 19.052], [4.402, 6.835, 17.512], [2.805, 9.031, 14.578], [7.429, 6.441, 18.92], [7.666, 5.255, 21.431], [8.743, 5.848, 16.431], [7.725, 8.607, 21.276], [6.454, 0.074, 16.937], [2.561, 3.318, 16.603], [0.172, 2.576, 14.485], [4.402, 8.488, 19.041], [5.264, 5.572, 13.24], [0.913, 6.168, 17.365], [3.026, 5.334, 12.826], [9.412, 3.31, 17.229], [6.555, 0.168, 12.181], [1.898, 10.097, 11.218], [6.076, 4.36, 18.113], [6.639, 6.157, 16.743], [2.674, 6.298, 15.579]]}, "structure_after_r2SCAN": {"cell_angstrom": [10.5, 10.5, 31.0], "elements": "Si O O Si Si Si Si O O Si Si O Si O O O O O O Si O O Si O O O O Si O Si O Si O O O O O O Si O O O Si O Si O Si Si O Si O Si Si O O Si O O O O O O O Si O Si O O O O O O O O O Hf Hf Hf O O O Hf O Hf O Hf O Hf Hf Hf O O O Hf O O Hf Hf O O Hf Hf O O O Hf O O Hf O O Hf O O O O O Hf Hf O O Hf O O Hf O O Hf Hf O O O O O O O O O O O Hf O O O Sm O Sm Sm Sm O Sm O O Sm Sm O O O O O O Sm O O Sm Sm O O O O Sm O Sm O", "tags": "000110000011010101110110011001011111011101001111100011011110010010101010121212222212222122112112112121211122111211212122112212222111211211211122111111111111111111111111111111", "positions_angstrom": [[0.76, 0.581, 6.01], [4.452, 4.374, 8.176], [8.65, 3.185, 6.9], [5.555, 3.068, 17.795], [0.202, 5.627, 9.606], [4.683, 7.5, 6.71], [5.706, 1.906, 6.103], [0.191, 9.733, 6.717], [2.17, 0.05, 5.358], [8.631, 1.666, 6.31], [7.08, 7.376, 10.92], [5.755, 8.261, 11.354], [9.533, 9.768, 7.86], [8.528, 0.596, 16.6], [4.379, 6.017, 6.097], [1.032, 4.992, 10.858], [1.183, 1.844, 6.936], [1.099, 1.483, 12.623], [6.756, 2.221, 13.95], [7.277, 0.78, 13.269], [5.341, 3.475, 5.838], [5.514, 10.187, 9.611], [5.644, 3.236, 14.617], [3.704, 10.429, 7.613], [3.813, 7.754, 8.066], [3.992, 10.133, 11.827], [9.9, 6.948, 10.06], [9.352, 4.511, 7.503], [2.787, 3.875, 6.2], [2.6, 5.339, 11.142], [4.206, 8.718, 5.72], [0.98, 6.538, 15.264], [9.992, 9.705, 9.44], [4.363, 3.538, 13.727], [0.33, 8.004, 14.86], [8.848, 1.04, 12.918], [7.197, 1.58, 5.56], [8.259, 8.478, 11.134], [3.592, 3.402, 9.222], [7.007, 6.104, 11.901], [8.646, 0.603, 7.553], [3.576, 4.1, 10.674], [1.56, 3.396, 7.147], [2.054, 3.38, 8.692], [2.579, 7.44, 9.099], [0.039, 10.49, 14.569], [9.803, 8.508, 10.612], [1.181, 9.423, 15.016], [2.018, 8.841, 9.54], [7.62, 7.162, 7.858], [9.89, 1.242, 5.317], [4.726, 0.668, 8.643], [5.423, 9.864, 11.229], [6.416, 4.684, 14.738], [8.622, 8.436, 7.856], [-0.188, 1.313, 13.573], [7.075, 6.896, 9.359], [3.931, 1.825, 9.512], [5.296, 7.439, 14.572], [9.582, 4.357, 9.099], [0.354, 4.46, 6.868], [0.26, 8.879, 11.825], [4.675, 0.869, 5.383], [4.265, 4.461, 6.552], [7.044, 10.181, 14.417], [3.661, 10.243, 5.988], [1.403, 6.305, 8.639], [8.454, 5.859, 7.274], [3.2, 6.649, 10.416], [5.608, 1.663, 7.72], [5.318, 2.643, 16.121], [6.298, 7.531, 6.972], [2.117, 5.012, 21.483], [6.218, 1.885, 25.403], [4.232, 9.975, 16.555], [4.779, 1.884, 23.877], [6.104, 10.465, 20.966], [10.035, 5.379, 23.873], [5.892, 10.632, 23.59], [8.662, 5.378, 25.341], [3.366, 7.139, 23.398], [10.03, 1.883, 23.874], [0.906, 4.584, 18.986], [4.777, 8.885, 23.883], [3.364, 10.637, 23.395], [7.365, 10.632, 24.975], [8.624, 3.623, 23.39], [3.174, 6.673, 21.087], [7.368, 7.131, 24.975], [7.368, 3.628, 24.973], [9.008, 10.499, 19.341], [2.192, 2.47, 20.847], [3.406, 8.889, 25.355], [7.9, 8.746, 18.677], [9.451, 8.631, 17.44], [8.618, 7.133, 23.391], [2.753, 0.499, 21.134], [9.365, 10.696, 21.283], [0.966, 8.884, 25.402], [9.916, 5.343, 21.719], [2.115, 7.133, 24.98], [7.876, 3.44, 21.279], [5.901, 3.632, 23.582], [9.943, 2.147, 21.753], [1.614, 9.587, 16.57], [3.905, 3.607, 21.092], [0.651, 3.631, 23.582], [6.223, 5.38, 25.403], [0.605, 3.858, 20.784], [4.587, 1.685, 21.674], [3.778, 5.12, 19.61], [2.117, 3.631, 24.976], [0.492, 1.368, 18.007], [2.278, 7.805, 19.73], [0.644, 7.133, 23.589], [4.143, 2.64, 18.444], [0.642, 10.634, 23.589], [8.755, 7.115, 21.331], [2.113, 10.634, 24.979], [8.658, 8.883, 25.346], [0.385, 5.338, 14.375], [3.784, 8.313, 15.446], [3.408, 1.884, 25.351], [3.373, 3.63, 23.394], [5.894, 5.614, 19.82], [5.893, 7.134, 23.592], [0.971, 5.381, 25.402], [10.029, 8.884, 23.875], [4.784, 5.381, 23.878], [0.866, 10.505, 20.836], [4.343, 9.536, 21.356], [9.87, 8.796, 21.876], [8.614, 10.634, 23.388], [4.723, 5.359, 21.851], [9.555, 7.498, 19.592], [6.218, 8.882, 25.405], [5.989, 3.604, 20.429], [2.9, 10.614, 19.191], [0.965, 1.887, 25.404], [7.476, 1.412, 21.282], [9.096, 1.94, 17.899], [6.139, 10.099, 19.015], [3.411, 5.382, 25.347], [8.658, 1.878, 25.348], [9.506, 5.641, 18.06], [6.881, 8.69, 16.877], [8.834, 4.378, 14.791], [2.673, 5.133, 17.59], [1.97, 3.638, 13.954], [6.855, 2.163, 18.075], [8.687, 8.865, 15.418], [4.949, 7.3, 20.226], [9.043, 3.492, 19.688], [2.568, 1.385, 17.246], [0.661, 9.372, 18.777], [4.126, 7.176, 17.148], [2.516, 9.358, 14.146], [7.217, 6.74, 18.655], [7.428, 5.566, 21.153], [8.5, 6.375, 15.86], [7.457, 8.933, 20.978], [6.304, 0.421, 16.554], [2.414, 3.411, 16.108], [-0.203, 2.68, 14.409], [4.187, 8.809, 18.737], [5.114, 5.85, 13.016], [0.785, 6.262, 16.853], [2.846, 5.452, 12.704], [9.05, 3.683, 16.865], [6.512, 0.379, 11.919], [1.914, 10.217, 11.273], [5.767, 4.673, 17.83], [6.331, 6.447, 16.448], [2.583, 6.648, 15.123]]}, "notes_on_the_results": {"known_limit": "Where our DFT code holds a lanthanide's 4f shell in the core, it uses pslibrary's PAW files with an added f projector. That projector was set by agreement with VASP, so a repeat in VASP isn't wholly independent. "}, "run_times": ["melt and quench of 2 cells with the learned potential PET-MAD, 64 runs (174 atoms): 2,109 to 6,602 s each on 4 vCPUs (AMD EPYC, Intel Xeon).", "r²SCAN relaxation in our DFT code, 126 runs (174 atoms): 210 to 1,578 s each on 16 vCPUs (AMD EPYC, Intel Xeon).", "HSE06 single point in our DFT code, 4 runs (174 atoms): 785 to 1,140 s each on 16 vCPUs (AMD EPYC, Intel Xeon)."]}